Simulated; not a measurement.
{"series": "Guests making the same hops into vacancies of amorphous TaC: hop 1, between sites of Ta", "what_changes": "the guest", "about": "These values are gathered from the members' own records, and the series may have further members that aren't given here. A pair of members is compared in the methods that have both. The methods disagree on it if two put it in opposite orders, each by more than any stated margin, and it's otherwise too close to tell if one is within that margin. Signs are counted likewise. A percentage is null where the mean size is within the margin. Agreement between methods doesn't show that they're right.", "quantities": [{"quantity": "the energy of putting the guest on that site, against both elements, in eV", "methods_and_checks": ["Plane-wave PAW DFT, on paths that a learned potential proposed, in cells of 100 to 120 atoms that learned potentials quenched. The other methods are single points on them, and PBEsol's and RPBE's are scaled to their own volumes. This sort of host hasn't been checked. In metallic glasses, changes between guests in the main method's mean activation over the host's own atom missed those in measured activation energies of diffusion by 105% of their size. Sites differ, and one guest's barriers in one host scatter by a median 60% of their mean."], "members": [{"member": "Li", "r²SCAN": 1.35, "PBEsol": 1.7, "RPBE": 1.31}, {"member": "Be", "note": "With no vacancy beside it, the guest slid 1.3 Å off the site.", "r²SCAN": 1.92, "PBEsol": 2.25, "RPBE": 1.81}, {"member": "B", "note": "With no vacancy beside it, the guest slid 1.1 Å off the site.", "r²SCAN": 3.2, "PBEsol": 3.55, "RPBE": 3.11}, {"member": "Na", "r²SCAN": 2.4, "PBEsol": 2.87, "RPBE": 2.53}, {"member": "Mg", "r²SCAN": 1.35, "PBEsol": 1.57, "RPBE": 1.36}, {"member": "Al", "r²SCAN": 1.65, "PBEsol": 1.69, "RPBE": 1.55}, {"member": "Si", "note": "With no vacancy beside it, the guest slid 1.3 Å off the site.", "r²SCAN": 2.61, "PBEsol": 2.64, "RPBE": 2.47}, {"member": "P", "note": "With no vacancy beside it, the guest slid 1.4 Å off the site.", "r²SCAN": 2.71, "PBEsol": 2.76, "RPBE": 2.63}, {"member": "K", "r²SCAN": 4.09, "PBEsol": 4.32, "RPBE": 4.33}, {"member": "Ti", "r²SCAN": -0.51, "PBEsol": -0.4, "RPBE": -0.44}, {"member": "V", "r²SCAN": 0.46, "PBEsol": 0.54, "RPBE": 0.41}, {"member": "Cr"}, {"member": "Mn"}, {"member": "Fe"}, {"member": "Co"}, {"member": "Ni"}, {"member": "Cu", "r²SCAN": 2.51, "PBEsol": 2.71, "RPBE": 2.39}, {"member": "Zn", "r²SCAN": 2.48, "PBEsol": 2.67, "RPBE": 2.4}, {"member": "Ga", "r²SCAN": 2.64, "PBEsol": 2.7, "RPBE": 2.52}, {"member": "Ge", "r²SCAN": 3.46, "PBEsol": 3.36, "RPBE": 3.19}, {"member": "Y", "r²SCAN": 0.17, "PBEsol": 0.2, "RPBE": 0.2}, {"member": "Zr", "r²SCAN": -0.68, "PBEsol": -0.63, "RPBE": -0.63}, {"member": "Nb", "r²SCAN": -0.09, "RPBE": -0.08}, {"member": "Mo", "r²SCAN": 0.87, "PBEsol": 0.8, "RPBE": 0.78}, {"member": "Ru", "r²SCAN": 1.44, "PBEsol": 1.49, "RPBE": 1.32}, {"member": "Rh", "r²SCAN": 1.28, "PBEsol": 1.34, "RPBE": 1.18}, {"member": "Pd", "r²SCAN": 1.89, "PBEsol": 1.96, "RPBE": 1.76}, {"member": "Ag", "r²SCAN": 3.12, "PBEsol": 3.21, "RPBE": 3.0}, {"member": "In", "r²SCAN": 3.12, "PBEsol": 3.23, "RPBE": 3.18}, {"member": "Sn", "r²SCAN": 3.54, "PBEsol": 3.49, "RPBE": 3.41}, {"member": "Sb", "r²SCAN": 4.23, "PBEsol": 4.06, "RPBE": 3.96}, {"member": "La", "r²SCAN": 1.68, "PBEsol": 1.64, "RPBE": 1.57}, {"member": "Hf", "r²SCAN": -0.63, "PBEsol": -0.57, "RPBE": -0.54}, {"member": "W", "r²SCAN": 1.18, "PBEsol": 1.04, "RPBE": 1.05}, {"member": "Re", "r²SCAN": 1.44, "PBEsol": 1.37, "RPBE": 1.32}, {"member": "Ir", "r²SCAN": 1.71, "PBEsol": 1.74, "RPBE": 1.59}, {"member": "Pt", "r²SCAN": 1.66, "PBEsol": 1.69, "RPBE": 1.58}, {"member": "Au", "r²SCAN": 2.9, "PBEsol": 2.9, "RPBE": 2.76}, {"member": "Bi", "r²SCAN": 4.89, "PBEsol": 4.63, "RPBE": 4.59}]}, {"quantity": "the guest's binding to the vacancy, positive where they attract, in eV", "methods_and_checks": ["Plane-wave PAW DFT, on paths that a learned potential proposed, in cells of 100 to 120 atoms that learned potentials quenched. The other methods are single points on them, and PBEsol's and RPBE's are scaled to their own volumes. This sort of host hasn't been checked. In metallic glasses, changes between guests in the main method's mean activation over the host's own atom missed those in measured activation energies of diffusion by 105% of their size. Sites differ, and one guest's barriers in one host scatter by a median 60% of their mean."], "members": [{"member": "Li", "note": "The guest's places with and without the vacancy are 2.5 Å apart, so the difference between two sites would count as binding."}, {"member": "Be", "note": "The guest's places with and without the vacancy are 1.8 Å apart, so the difference between two sites would count as binding."}, {"member": "B", "note": "The guest's places with and without the vacancy are 1.8 Å apart, so the difference between two sites would count as binding."}, {"member": "Na", "r²SCAN": 0.7, "PBEsol": 0.8, "RPBE": 0.75}, {"member": "Mg", "note": "The guest's places with and without the vacancy are 1.6 Å apart, so the difference between two sites might count as binding."}, {"member": "Al", "note": "The guest's places with and without the vacancy are 1.6 Å apart, so the difference between two sites might count as binding."}, {"member": "Si", "note": "The guest's places with and without the vacancy are 2.2 Å apart, so the difference between two sites would count as binding."}, {"member": "P", "note": "Its record lists a doubt.", "r²SCAN": 1.17, "PBEsol": 1.23, "RPBE": 1.12}, {"member": "K", "note": "Its record lists a doubt.", "r²SCAN": 1.46, "PBEsol": 1.46, "RPBE": 1.47}, {"member": "Ti", "r²SCAN": -0.04, "PBEsol": -0.05}, {"member": "V", "note": "Its record lists a doubt.", "r²SCAN": 0.03, "RPBE": 0.07}, {"member": "Cr"}, {"member": "Mn"}, {"member": "Fe"}, {"member": "Co"}, {"member": "Ni"}, {"member": "Cu", "note": "The guest's places with and without the vacancy are 1.5 Å apart, so the difference between two sites might count as binding."}, {"member": "Zn", "note": "The guest's places with and without the vacancy are 1.4 Å apart, so the difference between two sites might count as binding."}, {"member": "Ga", "note": "Its record lists a doubt.", "r²SCAN": 0.74, "PBEsol": 0.81, "RPBE": 0.72}, {"member": "Ge", "note": "The guest's places with and without the vacancy are 1.0 Å apart, so the difference between two sites might count as binding."}, {"member": "Y", "note": "Its record lists a doubt.", "r²SCAN": 1.14, "PBEsol": 1.12, "RPBE": 1.02}, {"member": "Zr", "r²SCAN": 0.36, "RPBE": 0.28}, {"member": "Nb", "r²SCAN": -0.03, "PBEsol": -0.03, "RPBE": -0.04}, {"member": "Mo", "r²SCAN": -0.17, "PBEsol": -0.08, "RPBE": -0.05}, {"member": "Ru", "r²SCAN": -0.65, "PBEsol": -0.57, "RPBE": -0.58}, {"member": "Rh", "r²SCAN": -0.7, "PBEsol": -0.69, "RPBE": -0.63}, {"member": "Pd", "note": "The guest's places with and without the vacancy are 1.4 Å apart, so the difference between two sites might count as binding."}, {"member": "Ag", "note": "The guest's places with and without the vacancy are 1.1 Å apart, so the difference between two sites might count as binding."}, {"member": "In", "r²SCAN": 1.02, "PBEsol": 1.07, "RPBE": 1.0}, {"member": "Sn", "r²SCAN": 1.12, "PBEsol": 1.2, "RPBE": 1.07}, {"member": "Sb", "r²SCAN": 1.05, "PBEsol": 1.19, "RPBE": 0.99}, {"member": "La", "r²SCAN": 2.2, "PBEsol": 2.12, "RPBE": 1.98}, {"member": "Hf", "PBEsol": 0.24, "RPBE": 0.21}, {"member": "W", "PBEsol": -0.03, "RPBE": 0.04}, {"member": "Re", "r²SCAN": -0.29, "PBEsol": -0.2}, {"member": "Ir", "note": "The guest's places with and without the vacancy are 1.5 Å apart, so the difference between two sites might count as binding."}, {"member": "Pt", "note": "The guest's places with and without the vacancy are 1.2 Å apart, so the difference between two sites might count as binding."}, {"member": "Au", "note": "The guest's places with and without the vacancy are 1.2 Å apart, so the difference between two sites might count as binding."}, {"member": "Bi", "r²SCAN": 1.27, "PBEsol": 1.34, "RPBE": 1.21}]}, {"quantity": "the hop's barrier, in eV", "methods_and_checks": ["Plane-wave PAW DFT, on paths that a learned potential proposed, in cells of 100 to 120 atoms that learned potentials quenched. The other methods are single points on them, and PBEsol's and RPBE's are scaled to their own volumes. This sort of host hasn't been checked. In metallic glasses, changes between guests in the main method's mean activation over the host's own atom missed those in measured activation energies of diffusion by 105% of their size. Sites differ, and one guest's barriers in one host scatter by a median 60% of their mean."], "members": [{"member": "Li", "note": "From both sites the guest relaxed to within 1 Å of one place, so it makes no hop between them."}, {"member": "Be", "note": "From both sites the guest relaxed to within 1 Å of one place, so it makes no hop between them."}, {"member": "B", "note": "From both sites the guest relaxed to within 1 Å of one place, so it makes no hop between them."}, {"member": "Na", "note": "From both sites the guest relaxed to within 1 Å of one place, so it makes no hop between them."}, {"member": "Mg", "note": "The guest hardly rests at its start, as its path rises by under 0.05 eV, on the band or in the single points."}, {"member": "Al", "note": "The guest hardly rests at its start, as its path rises by under 0.05 eV, on the band or in the single points."}, {"member": "Si", "note": "From both sites the guest relaxed to within 1 Å of one place, so it makes no hop between them."}, {"member": "P", "note": "Its record lists a doubt.", "r²SCAN": 0.97, "PBEsol": 0.94, "RPBE": 0.88}, {"member": "K", "note": "From both sites the guest relaxed to within 1 Å of one place, so it makes no hop between them."}, {"member": "Ti", "r²SCAN": 0.31, "PBEsol": 0.41, "RPBE": 0.34}, {"member": "V", "note": "Its record lists a doubt.", "r²SCAN": 0.59, "PBEsol": 0.79, "RPBE": 0.73}, {"member": "Cr"}, {"member": "Mn"}, {"member": "Fe"}, {"member": "Co"}, {"member": "Ni"}, {"member": "Cu", "note": "The guest hardly rests at its start, as its path rises by under 0.05 eV, on the band or in the single points."}, {"member": "Zn", "note": "From both sites the guest relaxed to within 1 Å of one place, so it makes no hop between them."}, {"member": "Ga", "note": "Its record lists a doubt."}, {"member": "Ge", "note": "Its record lists a doubt.", "r²SCAN": 0.43, "RPBE": 0.34}, {"member": "Y", "note": "Its record lists a doubt.", "r²SCAN": 0.3, "PBEsol": 0.36, "RPBE": 0.32}, {"member": "Zr", "r²SCAN": 0.55, "PBEsol": 0.65, "RPBE": 0.58}, {"member": "Nb", "r²SCAN": 0.85, "PBEsol": 0.95, "RPBE": 0.88}, {"member": "Mo", "r²SCAN": 1.02, "PBEsol": 1.12, "RPBE": 1.1}, {"member": "Ru", "r²SCAN": 0.48, "PBEsol": 0.56, "RPBE": 0.49}, {"member": "Rh", "r²SCAN": 0.37, "PBEsol": 0.34, "RPBE": 0.37}, {"member": "Pd", "note": "Its record lists a doubt.", "r²SCAN": 0.75, "PBEsol": 0.64, "RPBE": 0.69}, {"member": "Ag", "note": "From both sites the guest relaxed to within 1 Å of one place, so it makes no hop between them."}, {"member": "In", "note": "From both sites the guest relaxed to within 1 Å of one place, so it makes no hop between them."}, {"member": "Sn", "note": "From both sites the guest relaxed to within 1 Å of one place, so it makes no hop between them."}, {"member": "Sb", "note": "From both sites the guest relaxed to within 1 Å of one place, so it makes no hop between them."}, {"member": "La", "note": "From both sites the guest relaxed to within 1 Å of one place, so it makes no hop between them."}, {"member": "Hf", "r²SCAN": 0.6, "PBEsol": 0.74, "RPBE": 0.66}, {"member": "Ta", "r²SCAN": 0.95, "PBEsol": 1.05, "RPBE": 0.99}, {"member": "W", "r²SCAN": 1.3, "PBEsol": 1.36, "RPBE": 1.37}, {"member": "Re", "r²SCAN": 1.25, "PBEsol": 1.29, "RPBE": 1.28}, {"member": "Ir", "note": "Its record lists a doubt.", "r²SCAN": 0.62, "PBEsol": 0.63, "RPBE": 0.56}, {"member": "Pt", "note": "From both sites the guest relaxed to within 1 Å of one place, so it makes no hop between them."}, {"member": "Au", "note": "Its record lists a doubt.", "r²SCAN": 0.17, "PBEsol": 0.15, "RPBE": 0.13}, {"member": "Bi", "note": "From both sites the guest relaxed to within 1 Å of one place, so it makes no hop between them."}]}, {"quantity": "the energy of forming the vacancy beside the guest and making the hop, over that for the host's own atom, in eV", "methods_and_checks": ["Plane-wave PAW DFT, on paths that a learned potential proposed, in cells of 100 to 120 atoms that learned potentials quenched. The other methods are single points on them, and PBEsol's and RPBE's are scaled to their own volumes. This sort of host hasn't been checked. In metallic glasses, changes between guests in the main method's mean activation over the host's own atom missed those in measured activation energies of diffusion by 105% of their size. Sites differ, and one guest's barriers in one host scatter by a median 60% of their mean."], "members": [{"member": "Li", "note": "From both sites the guest relaxed to within 1 Å of one place, so it makes no hop between them."}, {"member": "Be", "note": "From both sites the guest relaxed to within 1 Å of one place, so it makes no hop between them."}, {"member": "B", "note": "From both sites the guest relaxed to within 1 Å of one place, so it makes no hop between them."}, {"member": "Na", "note": "From both sites the guest relaxed to within 1 Å of one place, so it makes no hop between them."}, {"member": "Mg", "note": "The guest hardly rests at its start, as its path rises by under 0.05 eV, on the band or in the single points."}, {"member": "Al", "note": "The guest hardly rests at its start, as its path rises by under 0.05 eV, on the band or in the single points."}, {"member": "Si", "note": "From both sites the guest relaxed to within 1 Å of one place, so it makes no hop between them."}, {"member": "P", "note": "Its record lists a doubt.", "r²SCAN": -1.15, "PBEsol": -1.34, "RPBE": -1.23}, {"member": "K", "note": "From both sites the guest relaxed to within 1 Å of one place, so it makes no hop between them."}, {"member": "Ti", "r²SCAN": -0.59, "PBEsol": -0.59, "RPBE": -0.59}, {"member": "V", "note": "Its record lists a doubt.", "r²SCAN": -0.39, "PBEsol": -0.32}, {"member": "Cr"}, {"member": "Mn"}, {"member": "Fe"}, {"member": "Co"}, {"member": "Ni"}, {"member": "Cu", "note": "The guest hardly rests at its start, as its path rises by under 0.05 eV, on the band or in the single points."}, {"member": "Zn", "note": "From both sites the guest relaxed to within 1 Å of one place, so it makes no hop between them."}, {"member": "Ga", "note": "Its record lists a doubt.", "r²SCAN": -1.54, "PBEsol": -1.72, "RPBE": -1.53}, {"member": "Ge", "note": "The guest's places with and without the vacancy are 1.0 Å apart, so the difference between two sites might count as binding."}, {"member": "Y", "note": "Its record lists a doubt.", "r²SCAN": -1.79, "PBEsol": -1.81, "RPBE": -1.69}, {"member": "Zr", "r²SCAN": -0.76, "PBEsol": -0.73, "RPBE": -0.69}, {"member": "Nb", "r²SCAN": -0.07, "PBEsol": -0.08, "RPBE": -0.07}, {"member": "Mo", "PBEsol": 0.15, "RPBE": 0.16}, {"member": "Ru", "PBEsol": 0.08, "RPBE": 0.07}, {"member": "Rh", "r²SCAN": 0.12, "PBEsol": -0.02, "RPBE": 0.0}, {"member": "Pd", "note": "The guest's places with and without the vacancy are 1.4 Å apart, so the difference between two sites might count as binding."}, {"member": "Ag", "note": "From both sites the guest relaxed to within 1 Å of one place, so it makes no hop between them."}, {"member": "In", "note": "From both sites the guest relaxed to within 1 Å of one place, so it makes no hop between them."}, {"member": "Sn", "note": "From both sites the guest relaxed to within 1 Å of one place, so it makes no hop between them."}, {"member": "Sb", "note": "From both sites the guest relaxed to within 1 Å of one place, so it makes no hop between them."}, {"member": "La", "note": "From both sites the guest relaxed to within 1 Å of one place, so it makes no hop between them."}, {"member": "Hf", "r²SCAN": -0.6, "PBEsol": -0.56, "RPBE": -0.55}, {"member": "W", "r²SCAN": 0.41, "PBEsol": 0.34, "RPBE": 0.34}, {"member": "Re", "r²SCAN": 0.59, "PBEsol": 0.44, "RPBE": 0.47}, {"member": "Ir", "note": "The guest's places with and without the vacancy are 1.5 Å apart, so the difference between two sites might count as binding."}, {"member": "Pt", "note": "From both sites the guest relaxed to within 1 Å of one place, so it makes no hop between them."}, {"member": "Au", "note": "The guest's places with and without the vacancy are 1.2 Å apart, so the difference between two sites might count as binding."}, {"member": "Bi", "note": "From both sites the guest relaxed to within 1 Å of one place, so it makes no hop between them."}]}]}